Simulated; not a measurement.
{"series": "Substitutes for As, and its vacancy, at the Frank partial of vacancy type (Ga core) in GaAs", "what_changes": "the defect", "about": "These values are gathered from the members' own records, and the series may have further members that aren't given here. A pair of members is compared in the methods that have both. The methods disagree on it if two put it in opposite orders, each by more than any stated margin, and it's otherwise too close to tell if one is within that margin. Signs are counted likewise. A percentage is null where the mean size is within the margin. Agreement between methods doesn't show that they're right.", "quantities": [{"quantity": "the binding energy at the best place found, with the Fermi level at mid-gap unless a note says otherwise, in eV (positive for attraction)", "methods_and_checks": ["Plane-wave PAW DFT, on periodic arrays of dislocations 1 to 4 nm apart. r²SCAN relaxed the structures, and the other methods are single points. This kind of calculation missed its small check against measurements. In Si, r²SCAN binds neutral O 44% and neutral B 90% more strongly than measured, and neutral Au 53% more weakly, though measurements average over sites. A weaker check of sites, mostly against images of nitride alloys, passed with 9 of 10: in eight cases in GaN, AlN and diamond (four from one experiment) r²SCAN puts the solute on the observed side of the core, as its size alone would, and in GaN it picks the dislocation that gathers more Al, but not the one that gathers more Mg. Binding energies in other hosts, and the charge levels, are unchecked."], "members": [{"member": "vacancy", "note": "Its charge is −1 at the core and +1 in the perfect crystal. Its record lists doubts.", "r²SCAN": 2.06, "HSE06": 1.97, "dielectric-dependent r²SCAN hybrid": 2.13}, {"member": "C", "note": "Its charge is −1 at the core and −1 in the perfect crystal. Its record lists doubts.", "r²SCAN": 0.38, "HSE06": 0.39, "dielectric-dependent r²SCAN hybrid": 0.4}, {"member": "N", "r²SCAN": 0.73, "HSE06": 0.74, "dielectric-dependent r²SCAN hybrid": 0.76}, {"member": "O", "note": "Its charge is +1 at the core and +1 in the perfect crystal. Its record lists doubts.", "r²SCAN": 0.94, "HSE06": 0.95, "dielectric-dependent r²SCAN hybrid": 0.97}, {"member": "Si", "note": "Its charge is −1 at the core and −1 in the perfect crystal. Its record lists doubts.", "r²SCAN": 0.24, "HSE06": 0.27, "dielectric-dependent r²SCAN hybrid": 0.26}, {"member": "P", "r²SCAN": 0.13, "HSE06": 0.13, "dielectric-dependent r²SCAN hybrid": 0.13}, {"member": "S", "note": "Its charge is +1 at the core and +1 in the perfect crystal. Its record lists doubts.", "r²SCAN": 0.45, "HSE06": 0.45, "dielectric-dependent r²SCAN hybrid": 0.46}, {"member": "Ga", "note": "Its charge is 0 at the core and −1 in the perfect crystal.", "r²SCAN": 0.85, "HSE06": 0.96, "dielectric-dependent r²SCAN hybrid": 0.84}, {"member": "Ge", "note": "Its charge is −1 at the core and −1 in the perfect crystal. Its record lists doubts.", "r²SCAN": 0.34, "HSE06": 0.38, "dielectric-dependent r²SCAN hybrid": 0.36}, {"member": "Se", "note": "Its charge is +1 at the core and +1 in the perfect crystal. Its record lists doubts.", "r²SCAN": 0.29, "HSE06": 0.29, "dielectric-dependent r²SCAN hybrid": 0.29}, {"member": "Sb", "r²SCAN": 0.52, "HSE06": 0.51, "dielectric-dependent r²SCAN hybrid": 0.53}, {"member": "Te", "note": "Its charge is +1 at the core and +1 in the perfect crystal. Its record lists doubts.", "r²SCAN": 0.4, "HSE06": 0.37, "dielectric-dependent r²SCAN hybrid": 0.41}, {"member": "Bi", "r²SCAN": 0.74, "HSE06": 0.73, "dielectric-dependent r²SCAN hybrid": 0.76}], "agreement": {"margin": 0.03, "all methods": {"on_each_member's_sign": {"agree": 13, "disagree": 0}, "on_each_pair's_order": {"agree": 72, "disagree": 0, "too_close_to_tell": 6}}, "HSE06 against r²SCAN": {"on_each_member's_sign": {"agree": 13, "disagree": 0}, "on_each_pair's_order": {"agree": 72, "disagree": 0, "too_close_to_tell": 6}, "mean_difference": 0.00538, "mean_absolute_difference_as_percent_of_the_mean_size": 4.3, "mean_absolute_difference_in_changes_between_members_as_percent_of_their_mean_size": 9.3}, "dielectric-dependent r²SCAN hybrid against r²SCAN": {"on_each_member's_sign": {"agree": 13, "disagree": 0}, "on_each_pair's_order": {"agree": 75, "disagree": 0, "too_close_to_tell": 3}, "mean_difference": 0.0177, "mean_absolute_difference_as_percent_of_the_mean_size": 3.1, "mean_absolute_difference_in_changes_between_members_as_percent_of_their_mean_size": 4.2}}}]}